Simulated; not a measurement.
{"formula": "La7AsCl12", "space_group": "R-3", "property": "relaxed structure and formation energy", "method": {"name": "r²SCAN+rVV10", "program": "dft"}, "notes": ["The hull is built from a list of measured and predicted phases of these elements, in the same method. Most of those were relaxed by a learned potential and then loosely by DFT, which in a few left the potential's cell as it was.", "The states at the Fermi level are averaged over about 0.1 eV.", "A label such as La1 counts that element's sites, in the structure's order.", "The formation energy is relative to double hcp La, grey As and Cl₂ molecules.", "Our list of phases has no other structure of this formula, so none was compared.", "Without a U, r²SCAN+rVV10 can turn an insulating oxide or halide with moments into a metal.", "r²SCAN+rVV10 can give a metal moments that are too large, or that the real one lacks, and can choose the wrong order."], "caution": "Some of these results are doubtful; see the notes after them.", "values": {"formation_energy_eV_per_atom": -2.434, "energy_above_hull_meV_per_atom": 71, "cohesive_energy_eV_per_atom": 4.85, "band_gap_eV": 0.0, "states_at_fermi_level_per_eV_per_atom": 0.28, "unenhanced_sommerfeld_coefficient_mJ_per_K2_per_mol_of_atoms": 0.65, "density_g_per_cm3": 3.91, "volume_Å3_per_atom": 31.23, "magnetic_order": "ferromagnetic", "kind_of_order_is_decided_in_this_method": false, "net_moment_μB_per_formula_unit": 0.23, "dimensions_of_bonding": 3, "is_polar": false, "nearest_neighbours_Å": {"La–As": 2.84, "La–Cl": 2.87}, "neighbours": {"La1": "6 Cl at 2.88 Å [LaCl₆ octahedron, angles 85 to 95°]", "La2": "1 As at 2.84 Å and 5 Cl at 2.87 to 2.95 Å [LaAsCl₅ octahedron, angles 85 to 92°]", "As": "6 La at 2.84 Å", "Cl1": "3 La (1 at 2.87, 1 at 2.92 and 1 at 2.93 Å)", "Cl2": "3 La (1 at 2.88 and 2 at 2.95 Å)"}, "shortest_distances_of_other_pairs_Å": {"La–La": 4.0}, "lowest_mixture_of_other_formulas": [{"formula": "LaCl3", "space_group": "P6_3/m", "share_of_atoms": 0.6, "formation_energy_eV_per_atom": -2.871, "structure_is_from": "the Materials Project"}, {"formula": "LaCl", "space_group": "P6_3/mmc", "share_of_atoms": 0.2, "formation_energy_eV_per_atom": -1.954, "structure_is_by_analogy": true}, {"formula": "La2AsCl", "space_group": "R-3m", "share_of_atoms": 0.2, "formation_energy_eV_per_atom": -1.96, "structure_is_from": "Alexandria"}], "energy_above_that_mixture_meV_per_atom": 71}, "structure": {"cell": {"a": 14.873, "c": 9.783}, "sites": [["La", "3a", 0, 0, 0], ["La", "18f", 0.0449, 0.1735, 0.3325], ["As", "3b", 0, 0, 0.5], ["Cl", "18f", 0.0268, 0.5864, 0.1659], ["Cl", "18f", 0.047, 0.1826, 0.8448]], "relaxed_in": "r²SCAN+rVV10", "before_relaxation": {"source": "a calculated one from the Alexandria database", "space_group": "R-3", "cell": {"a": 15.121, "c": 10.035}, "sites": [["La", "3a", 0, 0, 0], ["La", "18f", 0.0418, 0.1719, 0.3393], ["As", "3b", 0, 0, 0.5], ["Cl", "18f", 0.0268, 0.5825, 0.161], ["Cl", "18f", 0.0423, 0.1727, 0.8396]]}}, "notes_on_the_results": {"notes": ["DFT reaches this structure both by itself and after a learned potential has taken the relaxation's first steps. No distortion of lower symmetry was looked for, except any that an order of spins or orbitals brings, so the crystal may be unstable against one.", "Through its 6 Cl, La1 shares edges with 6 La. Through its 1 As and 5 Cl, La2 shares edges with 6 La, and corners with 3 La (La–As/Cl–La 178 to 180°).", "The magnetic order is undecided, since no order with opposed spins was tried."], "on_the_method": {"known_error": "On compounds with a large volume per atom in our tests, it missed measured formation enthalpies by 0.06 eV per atom and volumes by 1.7% on average. Its competing phases and elements may have used any of our builds. Put on one zero, their energies agreed within 0.13 meV per atom in nine of ten, but about one magnetic run in fifty ended in another state."}}, "run_times": {"relaxation_and_ground_state": ["The learned potential PET-MAD, first guess at the structure, which DFT may not use (20 atoms): 13 s on 4 vCPUs (AMD EPYC).", "r²SCAN+rVV10 single point, 7 runs (20 atoms): from 6 s (28 k-points, spin-polarised, light settings) to 52 s (162 k-points, spin-polarised) on 16 vCPUs, summing to 2.1 min.", "r²SCAN+rVV10 single point (20 atoms, 28 k-points, light settings): 21 s on 4 vCPUs (Intel Xeon).", "r²SCAN+rVV10 relaxation, 2 runs (20 atoms): 14 s (3×3×3 k-mesh, 5 steps) and 83 s (4×4×4 k-mesh, spin-polarised, 8 steps) on 16 vCPUs (Intel Xeon).", "r²SCAN+rVV10 single point with band energies (20 atoms, 162 k-points, bands at 84 k-points, spin-polarised): 1.8 min on 16 vCPUs (Intel Xeon).", "Together these used 91 vCPU-minutes."]}}